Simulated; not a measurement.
{"formula": "BaW2TeO9", "space_group": "P2_1", "property": "point defect", "of": {"defect": "La on Ba's site"}, "method": {"name": "r²SCAN supercell at one k-point, searched from several starting structures in PBEsol, relaxed in VASP, given its energies by single points in our DFT code, corrected for its size, and set against HSE06's band edges", "program": "VASP 6.6.1 for the supercells' structures, with our DFT code for their energies, our DFT code for the band edges and the permittivity, and pydefect 0.10.1 for the correction", "known_error": "Twenty donors' levels were 0.15 eV from measured ones on average, but the seven deeper than 0.1 eV were 0.4 off and the worst 1.4; formation energies were 0.5 eV off for Schottky and Frenkel pairs, nearly all in halides, and a like calculation of neutral oxygen vacancies was 0.8 eV off. All those tests but the oxygen vacancies' had VASP's energies for the supercells, and not our DFT code's. The cells weren't relaxed again in our DFT code, which would usually change the energies only slightly. A capture's relaxation and emission peak are more sensitive to that."}, "notes": ["Charges from +1 to −1 were calculated, in a supercell of 104 atoms whose images lie 11.6 Å apart. There, at one mean-value k-point, away from Γ, VASP relaxed eleven defect structures with PBEsol, and then, with r²SCAN, the best at each charge that the defect held. A relaxation stops, often at its first step in the second functional, once it is predicted to gain under 4 meV more in the first or 8 meV in the second, and that gain is counted. One that runs out of steps may have up to 50 meV left. The size correction (after Kumagai and Oba) uses a static permittivity of 13 to 23 by axis.", "Only the nearest neighbours are listed, so longer bonds may be left out. In such a compound of W, HSE06's gap may be too wide as well as too narrow, and the levels' depths err with it. The edges' error also passes into the formation energies of charged states, and of those with a shallow or localised carrier.", "The remaining notes are on the crystal's structure and ground state.", "A real form can lie above another if it is made at high pressure or temperature. DFT can also misrank two forms, as r²SCAN puts rutile above anatase, and hcp Co above bcc.", "In a wide-gap oxide of Ti, V, Nb, Ta, Mo or W, the gap in r²SCAN is typically 0 to 15% below the measured edge of absorption, by our tests."], "caution": "Some of these results are doubtful; see the notes after them.", "structure": {"cell": {"a": 5.518, "b": 7.471, "c": 8.914, "beta": 90.38}, "sites": [["Ba", "2a", 0.2339, 0, 0.4372], ["W", "2a", 0.2797, 0.5201, 0.2638], ["W", "2a", 0.2777, 0.6985, 0.8243], ["Te", "2a", 0.1231, 0.2588, 0.9134], ["O", "2a", 0.0117, 0.144, 0.7037], ["O", "2a", 0.0399, 0.4813, 0.8289], ["O", "2a", 0.0494, 0.3413, 0.1254], ["O", "2a", 0.2074, 0.6779, 0.0564], ["O", "2a", 0.2123, 0.7195, 0.6314], ["O", "2a", 0.2692, 0.3719, 0.416], ["O", "2a", 0.4668, 0.9047, 0.8562], ["O", "2a", 0.4826, 0.0463, 0.1712], ["O", "2a", 0.478, 0.6844, 0.3334]], "relaxed_in": "r²SCAN", "starting_structure": "a measured one from the Crystallography Open Database"}, "values": {"host_band_gap_eV": 4.61, "stable_charges": [1, 0], "further_charges_may_be_stable": true, "transition_levels": [{"charges": "+1/0", "above_valence_band_eV": 3.69, "below_conduction_band_eV": 0.92, "kind": "electron localised at the defect"}], "formation_energy_with_fermi_level_at_valence_band_top_eV": {"+1": -1.96, "0": 1.73}, "formation_energy_with_fermi_level_in_mid_gap_eV": 0.35, "growth_for_these_energies": {"favours_the_defect": "most", "chemical_potentials_from_elements_at_0_K_eV": {"La": -8.29, "Ba": -6.41}, "in_equilibrium_with": ["elemental Te", "solid TeO₂ from the Materials Project", "solid BaWO₄ from the Materials Project", "solid La₂W₂O₇(TeO₃)₂ (structure by analogy)"]}, "unpaired_electrons": {"+1": 0, "0": 1}, "capture_of_a_carrier": {"charge_before": 0, "captures": "hole", "zero_phonon_line_eV": 3.69, "relaxation_energy_eV": 0.97, "mean_phonon_energy_meV": 73, "huang_rhys_factor": null, "classical_barrier_to_nonradiative_capture_eV": 1.92, "emission_peak_if_radiative_eV": 2.72, "emission_width_at_300_K_eV": 0.66}}, "ground_state": {"method": "r²SCAN", "program": "our DFT code", "energy_above_hull_meV_per_atom": 8, "magnetic_order": "none"}, "notes_on_the_results": {"notes": ["Aligned by the mean electrostatic potential, HSE06's valence-band top lies 0.60 eV below r²SCAN's, and its conduction-band bottom 0.42 eV above r²SCAN's, whose gap is 3.59 eV with the supercell's settings. These values leave out spin–orbit coupling, which narrows the ground state's gap by 0.08 eV. Unless it is said below, a deep level stays put while those edges move, so its depth changes by that edge's shift.", "The formation energies and levels are from single points in our DFT code with r²SCAN, at the same k-point, on the structures that VASP relaxed: the perfect cell's and the defect's at charges of +1, 0 and −1, and also as the trapped electron distorts it. The elements' energies are our DFT code's too, as the chemical potentials are. The structures, the spins, the orbitals that decide which states count and the relaxation that follows a capture are VASP's. So are r²SCAN's own gap and band edges above, and the energy by which the perfect crystal traps a carrier, which therefore compares only roughly with the energies here.", "At the level (+1/0) the electron is localised on a single W (one with 6 O neighbours). Its energy is taken from the orbital that it fills, in the distorted cell with that orbital empty, since r²SCAN would spread it out, and moves with the conduction-band bottom from r²SCAN to HSE06. It isn't known whether the defect can turn negative, since no starting structure put a second electron into the first one's distortion.", "At a charge of +1, it has 10 O at 2.53 to 3.31 Å, where Ba had 11 O at 2.72 to 3.23 Å (of which 1 O is now 3.79 Å away), and lies 0.4 Å off the site. At a charge of 0 the defect has the localised electron. 67% of its orbital is on one W, with 10% on one O nearby. The W's 6 bonds to O, of 1.75 to 2.22 Å, change by between −0.08 and +0.11 Å.", "At a charge of 0 the defect can capture a hole from the valence-band top, which frees 3.69 eV. The atoms then move, by 5.1 amu^½ Å in mass-weighted distance, and give 0.97 eV to phonons, so the emission peaks at 2.72 eV. Of that relaxation, 0.30 eV is the correction for the cell's size, mostly for the ions' polarisation beyond it. The motion and its forces are only those within the cell. By the forces that set off that motion, the phonons' mean energy is 73 meV, and so the Huang–Rhys factor is 13. That makes the band 0.62 eV wide at half its height in the cold, and 0.66 eV at 300 K. The two states' parabolas cross 1.9 eV up, which is the classical barrier to capture without light. Any error in HSE06's gap passes into these energies. Stiff modes rule the phonons' mean energy, and far softer ones the atoms' motion, so that Huang–Rhys factor can't be trusted. The hole is taken from its band's edge, though by this method it first traps itself in this crystal, by 0.71 eV, which would lower the zero-phonon line by as much. In our tests in GaN, this method's emission peaks were 0.15 to 0.9 eV too low.", "Where La has a partly filled d or f shell, its levels are less sure, since r²SCAN misplaces such a shell. At a charge of −1 the extra electrons spread widely from each of the search's usual starting structures that settled in PBEsol, whose conduction band lies too low. A DX centre isn't ruled out.", "By this method an electron also traps itself in the perfect crystal, by 0.67 eV, so no more than the rest of its depth binds it to the defect.", "O₂ is taken as no richer than at 1000 K and 1 bar, and all else is at 0 K. With the Fermi level less than 1.96 eV above the valence-band top its energy is below zero, so it would form until it had pushed the Fermi level back.", "The remaining notes are on the crystal's structure and ground state.", "The crystal lies 8 meV per atom above another structure of this formula, in space group Pnma."]}, "run_times": {"this_property": ["Our DFT code, HSE06 single point with band energies (26 atoms, 16 k-points, bands at 5 k-points): 3.2 min on 16 vCPUs (AMD EPYC).", "Our DFT code, r²SCAN single point with band energies (26 atoms, 48 k-points, bands at 4 k-points): 15 s on 16 vCPUs (AMD EPYC).", "Our DFT code, r²SCAN DFPT Γ-point phonons, permittivity and Born charges with their ground state (26 atoms, 24 k-points, further k-points of its own for the field's response): 88 s on 16 vCPUs (AMD EPYC).", "pydefect, finite-size charge corrections, 19 runs: 2 to 5 s each on 4 vCPUs, summing to 59 s.", "Our DFT code, r²SCAN single point, 5 runs (104 atoms, 1 k-point): from 42 s (charged cell) to 7.1 min (spin-polarised) on 4 vCPUs (Intel Xeon), summing to 14 min.", "Our DFT code, r²SCAN single point with band energies (26 atoms, 48 k-points, bands at 14 k-points): 53 s on 4 vCPUs (Intel Xeon).", "Its runs, timed or not, include those on the perfect crystal, and any on an element, but not those behind its hull of competing phases."]}}